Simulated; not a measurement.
{"formula": "ZrTe2I2", "space_group": "C2/m", "property": "orbital make-up of the electronic states", "method": {"name": "r²SCAN+rVV10, with Löwdin's projections of the states", "program": "our DFT code", "known_error": "In our tests on 61 crystals, our DFT code and VASP agreed within 0.05 eV on a centre and 1 point on a share nine times in ten, but another choice of orbitals often changes a share by 10 to 60% of itself, and typically moves a centre by 0.1 eV, or by 0.3 for an early metal's d and 0.7 for a metal's p."}, "notes": ["Our DFT code projects the states on free atoms' orbitals, made orthogonal by Löwdin's method, and our own script averages over energy, so counts and shares are approximate.", "A shell's centre is the mean energy of the middle 80% of its filled states, over all its element's atoms, and its marks are the means around their 10% and 90% points. Its count includes its share of the bonds, so a formally empty shell has one too.", "Energies are from the valence-band top, and states are counted down to −17 eV. A shell may have gaps between its marks, so its centre is a mean and needn't be a level. Weight in a distant band can pull a mark far out, and the centre too.", "The shares of the highest filled and the lowest empty state are means over any states that are degenerate with them. Those within 0.3 eV can differ, since a flatter band nearby can outweigh that state.", "The rest of the states lies in shells that aren't named, such as most elements' outer s, or in no orbital, as between the atoms. Most metals' empty p shells aren't projected on, so their neighbours' counts and shares take in part of that weight.", "These states are calculated without spin–orbit coupling, which would split I 5p and Te 5p.", "The remaining notes are on the crystal's structure and ground state.", "With spin–orbit coupling a gap in r²SCAN+rVV10 is usually too narrow, so it needn't be nearer the real one than the gap without."], "caution": "The crystal's structure or ground state is in some doubt; see the notes after the results.", "structure": {"cell": {"a": 7.38, "b": 13.452, "c": 7.662, "beta": 112.69}, "sites": [["Zr", "4g", 0, 0.1378, 0], ["Te", "4i", 0.1314, 0, 0.3366], ["Te", "4i", 0.34, 0, 0.115], ["I", "8j", 0.2266, 0.2124, 0.7587]], "relaxed_in": "r²SCAN+rVV10", "starting_structure": "a calculated one, made by putting other elements into a structure from the Materials Project or the Crystallography Open Database and relaxing it with the learned potential PET-OMat"}, "values": {"filled_shells": {"Zr 4d": {"electrons_per_atom": 2.9, "centre_eV": null, "lower_mark_eV": null, "upper_mark_eV": -0.5}, "Te 5s": {"electrons_per_atom": 1.9, "centre_eV": -10.88, "lower_mark_eV": -12.6, "upper_mark_eV": -7.0}, "Te 5p": {"electrons_per_atom": 4.1, "centre_eV": -2.52, "lower_mark_eV": -5.1, "upper_mark_eV": -0.6}, "I 5p": {"electrons_per_atom": 5.3, "centre_eV": -2.45, "lower_mark_eV": -4.1, "upper_mark_eV": -0.9}}, "shares_within_0.3_eV_of_the_valence_band_top_percent": {"Te 5p": 59, "Zr 4d": 21, "I 5p": 18, "Te 5s": 1, "the rest": 1}, "shares_within_0.3_eV_of_the_conduction_band_bottom_percent": {"Te 5p": 53, "Zr 4d": 33, "I 5p": 5, "Te 5s": 4, "the rest": 5}, "shares_of_the_highest_filled_state_percent": {"Te 5p": 59, "Zr 4d": 22, "I 5p": 18, "Te 5s": 1, "the rest": 1}, "shares_of_the_lowest_empty_state_percent": {"Te 5p": 64, "Zr 4d": 23, "Te 5s": 6, "I 5p": 2, "the rest": 5}}, "ground_state": {"method": "r²SCAN+rVV10", "program": "our DFT code", "energy_above_hull_meV_per_atom": 13, "magnetic_order": "none"}, "notes_on_the_results": {"notes": ["Part of Zr 4d lies far down, among the s bands, which pull its lower mark down to −7.6 eV, and can pull its centre too, which comes out at −2.39 eV, so neither is given as a value.", "The remaining notes are on the crystal's structure and ground state.", "At its size, the gap in r²SCAN+rVV10 is typically 20 to 40% too narrow, by our tests, and can be under half the real one."]}, "run_times": {"this_property": ["Our DFT code, r²SCAN+rVV10 single point with density of states (10 atoms, 100 k-points, 648-point k-mesh for the density of states): 90 s on 16 vCPUs (Intel Xeon)."]}}